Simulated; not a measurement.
{"formula": "CuMg2GaSe4", "space_group": "I-42m", "property": "band gap", "method": {"name": "HSE06, without phonons or spin–orbit coupling, but for the values that name the coupling", "program": "dft", "known_error": "In our tests on 80 compounds of Cu or Ag, HSE06 missed the measured gap by 0.35 eV on average, and was usually too narrow."}, "structure": {"cell": {"a": 5.778, "c": 11.507}, "sites": [["Cu", "2a", 0, 0, 0], ["Mg", "4d", 0, 0.5, 0.25], ["Ga", "2b", 0, 0, 0.5], ["Se", "8i", 0.2483, 0.2483, 0.3837]], "relaxed_in": "r²SCAN", "starting_structure": "a calculated one, made by putting other elements into a structure from the Materials Project or the Crystallography Open Database and relaxing it with the learned potential PET-OMat"}, "values": {"band_gap_eV": 2.21, "gap_type": "direct", "valence_top_at": "Γ", "conduction_bottom_at": "Γ", "least_direct_gap_eV": 2.21, "band_gap_with_spin_orbit_eV": 2.19}, "ground_state": {"method": "r²SCAN", "program": "dft", "energy_above_hull_meV_per_atom": 30, "band_gap_eV": 1.43, "magnetic_order": "none"}, "notes_on_the_results": {"notes": ["The gap with spin–orbit coupling is HSE06's, less the 0.02 eV that the coupling takes from the gap in r²SCAN on this structure."]}, "run_times": {"this_property": ["HSE06 single point with band energies (8 atoms, 75 k-points, bands at 2 k-points): 32 s on 16 vCPUs (AMD EPYC).", "r²SCAN+SOC single point with band energies (8 atoms, 75 k-points, with a search for the band edges over many further k-points): 51 s on 16 vCPUs (AMD EPYC).", "Together these used 22 vCPU-minutes.", "Of these, the runs added for a study of the band edges with spin–orbit coupling (methods run: r²SCAN+SOC) used 14 vCPU-minutes.", "A calculation may also rest on runs that weren't added for it."]}}